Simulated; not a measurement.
{"formula": "Li2AgPO4", "space_group": "I-42m", "property": "refractive index and optical absorption", "method": {"name": "r²SCAN by independent particles, moved to HSE06's gap, without excitons, local fields, phonons or spin–orbit coupling", "program": "dft", "known_error": "In our tests on 54 crystals with direct gaps over 1.2 eV, it missed the refractive index measured below the gap by 3% on average, while Abbe numbers were about a quarter too high, and absorption near the edge was often only half the measured."}, "notes": ["The onsets share the error of HSE06's gap. In our tests on 80 compounds of Cu or Ag, HSE06 missed the measured gap by 0.35 eV on average, and was usually too narrow.", "The remaining notes are on the crystal's structure and ground state.", "r²SCAN puts Cu's and Ag's filled d levels too high, so such a compound's gap is typically 0.8 to 1.5 eV too narrow, and can close."], "structure": {"cell": {"a": 4.827, "c": 7.415}, "sites": [["Li", "4d", 0, 0.5, 0.25], ["Ag", "2a", 0, 0, 0], ["P", "2b", 0, 0, 0.5], ["O", "8i", 0.1828, 0.1828, 0.3765]], "relaxed_in": "r²SCAN", "starting_structure": "a calculated one from the Alexandria database"}, "values": {"refractive_index_at_long_wavelengths": 1.7, "electronic_permittivity": 2.9, "refractive_index_at_589_nm": 1.72, "birefringence_at_long_wavelengths": 0.007, "birefringence_at_589_nm": 0.008, "abbe_number": 57, "onset_of_direct_absorption_at_1_per_μm_eV": 5.17, "onset_above_band_gap_eV": 1.22, "onset_of_direct_absorption_at_10_per_μm_eV": 6.65, "direct_absorption_at_589_nm_per_μm": 0, "efficiency_of_an_ideal_solar_cell_0.5_μm_thick_by_direct_absorption_percent": 0.0}, "ground_state": {"method": "r²SCAN", "program": "dft", "energy_above_hull_meV_per_atom": 22, "magnetic_order": "none"}, "notes_on_the_results": {"notes": ["Every transition is moved up by 1.44 eV, which makes the least direct gap 5.15 eV, as in HSE06. The band gap in HSE06 is 3.94 eV, and without phonons nothing is absorbed between the two.", "The transition across r²SCAN's least direct gap, at Γ, is weak: its Kane energy 2|p|²/m is 0.20 eV, as a mean over polarisations (0.00 across c and 0.61 along c). The first transition at that point whose mean Kane energy is 1 eV or more lies 1.95 eV higher.", "The polarisations' onsets lie close together: their spread, from where one reaches 1 per μm to where all do, is 0.03 eV.", "Up to 12 eV, the mean ε₂, smoothed by 0.1 eV, has peaks of 0.80 at 6.8 eV and 3.9 at 10.5 eV."]}, "run_times": {"this_property": ["HSE06 single point with band energies (8 atoms, 5×5×5 k-mesh, bands at 2 k-points): 29 s on 16 vCPUs (Intel Xeon).", "r²SCAN single point with independent-particle optics (8 atoms, 200 k-points, 100-point k-mesh for the optics, 49 bands, k·p interpolation between the k-points): 10 s on 4 vCPUs (AMD EPYC).", "r²SCAN single point with independent-particle optics (8 atoms, 200 k-points, 1 k-point for the optics, 14 empty bands): 4 s on 4 vCPUs (AMD EPYC).", "Together these used 8.7 vCPU-minutes."]}}